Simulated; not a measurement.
{"formula": "CsSb2", "space_group": "C2/m", "property": "orbital make-up of the electronic states", "method": {"name": "r²SCAN+rVV10, with Löwdin's projections of the states", "program": "our DFT code", "known_error": "In our tests on 61 crystals, our DFT code and VASP agreed within 0.05 eV on a centre and 1 point on a share nine times in ten, but another choice of orbitals often changes a share by 10 to 60% of itself, and typically moves a centre by 0.1 eV, or by 0.3 for an early metal's d and 0.7 for a metal's p."}, "notes": ["Our DFT code projects the states on free atoms' orbitals, made orthogonal by Löwdin's method, and our own script averages over energy, so counts and shares are approximate.", "A shell's centre is the mean energy of the middle 80% of its filled states, over all its element's atoms, and its marks are the means around their 10% and 90% points. Its count includes its share of the bonds, so a formally empty shell has one too.", "Energies are from the valence-band top, and states are counted down to −17 eV. A shell may have gaps between its marks, so its centre is a mean and needn't be a level. Weight in a distant band can pull a mark far out, and the centre too.", "The shares of the highest filled and the lowest empty state are means over any states that are degenerate with them. Those within 0.3 eV can differ, since a flatter band nearby can outweigh that state.", "The rest of the states lies in shells that aren't named, such as most elements' outer s, or in no orbital, as between the atoms. Most metals' empty p shells aren't projected on, so their neighbours' counts and shares take in part of that weight.", "The empty d shell of Cs isn't projected on, so the other atoms' shares take in part of that weight.", "These states are calculated without spin–orbit coupling, which would split Cs 5p and Sb 5p.", "The remaining notes are on the crystal's structure and ground state.", "Without spin–orbit coupling, a narrow gap in r²SCAN+rVV10 of a compound of Sb, Te, Hg or Tl can be too wide as well as too narrow."], "structure": {"cell": {"a": 14.588, "b": 4.182, "c": 8.795, "beta": 105.86}, "sites": [["Cs", "4i", 0.1655, 0, 0.2022], ["Sb", "4i", 0.0924, 0, 0.61], ["Sb", "4i", 0.4352, 0, 0.1895]], "relaxed_in": "r²SCAN+rVV10", "starting_structure": "a calculated one from the Alexandria database"}, "values": {"filled_shells": {"Cs 5p": {"electrons_per_atom": 6.0, "centre_eV": -9.61, "lower_mark_eV": -10.0, "upper_mark_eV": -9.3}, "Sb 5s": {"electrons_per_atom": 1.7, "centre_eV": -9.07, "lower_mark_eV": -11.5, "upper_mark_eV": -5.2}, "Sb 5p": {"electrons_per_atom": 3.5, "centre_eV": -2.44, "lower_mark_eV": -6.5, "upper_mark_eV": -0.7}}, "shares_within_0.3_eV_of_the_valence_band_top_percent": {"Sb 5p": 90, "the rest": 9}, "shares_within_0.3_eV_of_the_conduction_band_bottom_percent": {"Sb 5p": 66, "Sb 5s": 10, "the rest": 23}, "shares_of_the_highest_filled_state_percent": {"Sb 5p": 94, "the rest": 5}, "shares_of_the_lowest_empty_state_percent": {"Sb 5p": 51, "Sb 5s": 24, "the rest": 25}}, "ground_state": {"method": "r²SCAN+rVV10", "program": "our DFT code", "energy_above_hull_meV_per_atom": 0, "magnetic_order": "none"}, "notes_on_the_results": {"notes": ["The highest energy at which Cs 5p holds most of the states is −9.25 eV, with no empty range between that and the next filled states."]}, "run_times": {"this_property": ["Our DFT code, r²SCAN+rVV10 single point with density of states (6 atoms, 196 k-points, 1,372-point k-mesh for the density of states): 19 s on 16 vCPUs (AMD EPYC)."]}}